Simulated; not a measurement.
{"formula": "PdPt2Se4", "space_group": "Fd-3m", "property": "orbital make-up of the electronic states", "method": {"name": "r²SCAN, with Löwdin's projections of the states", "program": "our DFT code", "known_error": "In our tests on 61 crystals, our DFT code and VASP agreed within 0.05 eV on a centre and 1 point on a share nine times in ten, but another choice of orbitals often changes a share by 10 to 60% of itself, and typically moves a centre by 0.1 eV, or by 0.3 for an early metal's d and 0.7 for a metal's p."}, "notes": ["Our DFT code projects the states on free atoms' orbitals, made orthogonal by Löwdin's method, and our own script averages over energy, so counts and shares are approximate.", "A shell's centre is the mean energy of the middle 80% of its filled states, over all its element's atoms, and its marks are the means around their 10% and 90% points. Its count includes its share of the bonds, so a formally empty shell has one too.", "Energies are from the Fermi level, and states are counted down to −12 eV, or −17 for Se 4p. A shell may have gaps between its marks, so its centre is a mean and needn't be a level. Weight in a distant band can pull a mark far out, and the centre too.", "Densities of states are of both spins, and are converged to about 5%, except beside narrow peaks and in dips. Those at the Fermi level are averaged over about 0.1 eV, so beside a steep edge they take in its tail.", "The rest of the states lies in shells that aren't named, such as most elements' outer s, or in no orbital, as between the atoms. Most metals' empty p shells aren't projected on, so their neighbours' counts and shares take in part of that weight.", "These states are calculated without spin–orbit coupling, which would split Pt 5d and Se 4p."], "values": {"filled_shells": {"Pd 4d": {"electrons_per_atom": 9.2, "centre_eV": -2.59, "lower_mark_eV": -4.9, "upper_mark_eV": -1.0}, "Pt 5d": {"electrons_per_atom": 8.5, "centre_eV": -4.4, "lower_mark_eV": -6.4, "upper_mark_eV": -2.4}, "Se 4p": {"electrons_per_atom": 4.3, "centre_eV": -4.45, "lower_mark_eV": -6.9, "upper_mark_eV": -1.2}}, "states_at_the_fermi_level_per_eV_per_atom": 0.18, "mean_states_per_eV_per_atom_in_ranges_from_the_fermi_level": {"−1.5 to 0 eV": 0.48, "−0.3 to 0 eV": 0.23, "0 to 0.3 eV": 0.15, "0 to 1.5 eV": 0.59}, "shares_at_the_fermi_level_percent": {"Se 4p": 53, "Pd 4d": 24, "Pt 5d": 15, "the rest": 9}, "states_at_the_fermi_level_per_eV_per_atom_of_its_element": {"Pd 4d": 0.3, "Pt 5d": 0.091, "Se 4p": 0.16}}, "structure": {"origin_choice": 2, "cell": {"a": 10.554}, "sites": [["Pd", "8a", 0.125, 0.125, 0.125], ["Pt", "16d", 0.5, 0.5, 0.5], ["Se", "32e", 0.2611, 0.2611, 0.2611]], "relaxed_in": "r²SCAN", "starting_structure": "a calculated one from the Alexandria database"}, "ground_state": {"method": "r²SCAN", "program": "our DFT code", "energy_above_hull_meV_per_atom": 21, "magnetic_order": "none"}, "notes_on_the_results": {"notes": ["Within 1.5 eV of the Fermi level the density of states, per eV and atom and averaged over about 0.1 eV, is highest (0.89) at −1.40 eV. Within 1.5 eV of the Fermi level it is lowest (0.13) at +0.10 eV."]}, "run_times": {"this_property": ["Our DFT code, r²SCAN single point with density of states (14 atoms, 6×6×6 k-mesh, 11×11×11 k-mesh for the density of states): 19 s on 16 vCPUs (AMD EPYC)."]}}